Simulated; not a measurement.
{"formula": "Mg14ZnSn", "space_group": "Amm2", "property": "Mössbauer parameters", "of": {"nucleus": "119Sn"}, "method": {"name": "r²SCAN", "program": "dft", "known_error": "In our tests its isomer shifts missed 27 measured ones by 0.12 mm/s on average, and its splittings were typically a quarter off, and too large for tin(II)."}, "notes": ["The parameters are for atoms at rest. Velocities are for the γ ray of 23.87 keV. The splitting has the sign of eQVzz, for the excited level's tabulated quadrupole moment Q of −132 mb (Stone, IAEA, INDC(NDS)-0833, 2021).", "The isomer shift is against CaSnO₃ or SnO₂, from the density at the nucleus by a straight line that is fitted to the measured shifts of 27 sites. How well it ranks similar crystals hasn't been tested.", "Spin–orbit coupling is left out, which can move the gradients at and beside Sn. In our tests it moved some heavy elements' by next to nothing, and Bi's in Bi₂Se₃ by over half."], "caution": "The crystal's structure or ground state is in some doubt; see the notes after the results.", "values": {"sites": {"Sn": {"isomer_shift_mm_per_s": 2.3, "quadrupole_splitting_mm_per_s": -0.49, "Vzz_1e21_V_per_m2": 5.85, "asymmetry": 0.33, "Vzz_axis": "along b (towards a neighbouring Zn)"}}}, "structure": {"cell": {"a": 10.166, "b": 6.378, "c": 10.849}, "sites": [["Mg", "2a", 0, 0, 0], ["Mg", "2a", 0, 0, 0.4992], ["Mg", "4c", 0.2484, 0, 0.6698], ["Mg", "4c", 0.2539, 0, 0.168], ["Mg", "4d", 0, 0.2491, 0.2515], ["Mg", "4e", 0.5, 0.2497, 0.7483], ["Mg", "8f", 0.2581, 0.2448, 0.9203], ["Zn", "2b", 0.5, 0, 0.0061], ["Sn", "2b", 0.5, 0, 0.5015]], "relaxed_in": "r²SCAN", "starting_structure": "a calculated one from the Alexandria database"}, "ground_state": {"method": "r²SCAN", "program": "dft", "energy_above_hull_meV_per_atom": 55, "magnetic_order": "none"}, "notes_on_the_results": {"notes": ["At Sn, a coarser mesh of k-points changes the quadrupole splitting by 0.06 mm/s.", "By Löwdin's projections, Sn's valence shell holds 1.86 s and 4.12 p electrons, of which the p orbital along the axis of Vzz holds 1.32 electrons, and the two across it 1.40 each on average. These counts move charge from anions to cations, so they compare only between sites with like neighbours, and to about 0.03 electron. In our tests an imbalance of under 0.2 electron followed the gradient poorly. In a few test crystals an s electron was worth about +3.6 mm/s of shift, and a p electron −0.4.", "The remaining notes are on the crystal's structure and ground state.", "Another structure of this formula, one from the Materials Project in space group P-6m2, lies 8 meV per atom below the crystal."]}, "run_times": {"this_property": ["r²SCAN single point with electric field gradients, 2 runs (16 atoms): 9 s (256 k-points) and 44 s (600 k-points) on 16 vCPUs.", "r²SCAN single point (16 atoms, 640 k-points): 33 s on 16 vCPUs (AMD EPYC).", "Together these used 23 vCPU-minutes."]}}